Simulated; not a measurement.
{"formula": "LaCuOTe", "space_group": "P4/nmm", "property": "the gap and the moments in a hybrid functional", "method": {"name": "a hybrid functional, starting from the crystal as relaxed in r²SCAN", "program": "dft", "settings": {"hybrid": "r2SCANh"}, "run_in": "r²SCANh", "as_run": ["The DFT code calculated the crystal as relaxed in r²SCAN, with no atom moved, in r²SCANh, which has 10% exact exchange at every range, with the rest of exchange and correlation from r²SCAN."], "in_general": "Bands and any moments are made self-consistent in the hybrid from the ground state's magnetic order, with atoms held and without spin–orbit coupling. The less a crystal screens, the more exact exchange it needs. In our tests against 125 nonmagnetic solids' measured gaps, HSE06 was mostly nearer where PBE0 gave under 5 eV, which averaged 0.5 too wide. PBE0 was nearer above. Beyond 6.5 eV both fell short. The DFT code gives the levels and the moments, and our own scripts find the band edges among them.", "caveats": ["Spin–orbit coupling, which is left out, may narrow this gap. In our tests on 257 tellurides, pooled over methods from PBE and r²SCAN to hybrids and G₀W₀, it took 0.2 eV off the gap in the median, and up to 0.6."]}, "notes": ["The DFT code calculated the crystal as relaxed in r²SCAN, with no atom moved, in r²SCANh, which has 10% exact exchange at every range, with the rest of exchange and correlation from r²SCAN."], "structure": {"origin_choice": 2, "cell": {"a": 4.178, "c": 9.376}, "sites": [["La", "2c", 0.25, 0.25, 0.3737], ["Cu", "2a", 0.75, 0.25, 0], ["O", "2b", 0.75, 0.25, 0.5], ["Te", "2c", 0.25, 0.25, 0.8266]], "relaxed_in": "r²SCAN", "starting_structure": "a calculated one from the Materials Project"}, "values": {"band_gap_by_r²SCANh_in_eV": 2.15}, "notes_on_the_results": {"notes": ["Band gap (r²SCANh): 2.15 eV, direct, at Γ. Spin–orbit coupling, which is left out, may narrow this gap. In our tests on 257 tellurides, pooled over methods from PBE and r²SCAN to hybrids and G₀W₀, it took 0.2 eV off the gap in the median, and up to 0.6. r²SCAN's own gap is 1.48 eV, and direct."]}, "run_times": {"this_calculation": ["r²SCANh single point with band energies (8 atoms, 147 k-points, bands at 3 k-points): 35 s on 16 vCPUs (Intel Xeon)."]}}